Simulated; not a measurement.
{"formula": "HfNi4P2", "space_group": "P4_2/mnm", "property": "dilute substitutional solute", "of": {"solute": "In"}, "method": {"name": "r²SCAN supercell, relaxed in a fixed cell and corrected for its strain", "program": "dft", "known_error": "In pure non-magnetic metals, plain r²SCAN missed 22 measured heats of solution by 0.13 eV on average and up to 0.5, 32 changes of volume by 0.6 Å³ and up to 3.8, with transition metals' the worst, and 18 bindings with a vacancy by 0.07 eV and up to 0.2, and all three heats at saturation were 0.3 to 0.7 eV too high; no compound was checked."}, "notes": ["One atom of In took the place of one of Hf or P or Ni in a supercell of 56 atoms that repeats every 9.7 Å, and the atoms were relaxed in the fixed cell. Each of three unlike sites was calculated.", "The values leave out spin–orbit coupling."], "values": {"replaces": "Hf", "heat_of_solution_from_its_element_eV": 1.41, "chemical_potential_of_the_replaced_atom_for_that_heat_from_its_element_eV": -2.46, "heat_of_solution_at_saturation_eV": 1.67, "change_of_volume_Å3_per_solute_atom": 3.9}, "structure": {"cell": {"a": 6.874, "c": 3.53}, "sites": [["Hf", "2a", 0, 0, 0], ["Ni", "8i", 0.1672, 0.5833, 0], ["P", "4f", 0.2805, 0.2805, 0]], "relaxed_in": "r²SCAN", "starting_structure": "a calculated one from the Materials Project"}, "ground_state": {"method": "r²SCAN", "program": "dft", "energy_above_hull_meV_per_atom": 0, "magnetic_order": "none"}, "notes_on_the_results": {"notes": ["Its heat of solution on Hf is 1.41 eV, counted from tetragonal In (space group I4/mmm). That is for the growth of the host that favours the solute most, with a chemical potential, counted from the element at 0 K, of −2.46 eV for Hf, in equilibrium with solid Hf₂Ni₁₂P₇ (structure by analogy) and solid Ni₁₂P₅ from the Materials Project. The heat would be 1.64 eV on P and 2.21 eV on Ni, in the growth that favours each. So those differences needn't be site preferences. The In prefers the site of Hf to that of P by 0.85 eV where the host is grown poorest in Hf, the site of P to that of Hf by 0.24 eV where it is poorest in P, and the site of Hf to that of Ni by 0.61 eV where it is poorest in Ni. At saturation the heat on Hf is 1.67 eV, with chemical potentials, counted from the elements at 0 K, of −0.23 eV for In and −2.43 eV for Hf, in equilibrium with solid Hf₂Ni₁₂P₇ (structure by analogy), solid NiIn from the Materials Project and solid Ni₂₁In₂P₆ from the Materials Project. That heat depends on how stable solid Hf₂Ni₁₂P₇ really is, for which only a predicted structure was used. The higher the heat at saturation, the less dissolves.", "With the In on Hf, relaxing moves the nearest atoms: 6 P by 0.10 Å outwards; 12 Ni by 0.03 Å inwards on average. The In stays on the site, and as nearest neighbours has 6 P at 2.83 to 2.87 Å and 12 Ni at 2.89 to 3.11 Å. By the cell's stress and the host's bulk modulus, each atom of In would swell the crystal by 3.9 Å³, or 32% of a mean atom's volume. This state has no moments, and no run started with one on the solute.", "On P the In would change the volume by +11.8 Å³, and has 6 Ni at 2.44 Å and 3 Hf at 2.87 Å. On Ni it would change the volume by +12.5 Å³, and has 6 Ni at 2.51 Å and 3 P at 2.49 to 2.55 Å.", "No site between the atoms was calculated. Each cell was relaxed again after the In had been pushed 0.3 Å off its place, so that no symmetry could hold it. That gained no more than 0.02 eV. A lower form may still have been missed. Zero-point motion and the entropy of vibrations are left out."]}, "run_times": {"this_property": ["Choice of a supercell: 2 s on 16 vCPUs (AMD EPYC).", "r²SCAN single point, 8 runs: from 13 s (14 atoms, 800 k-points) to 3.2 min (56 atoms, 200 k-points) on 16 vCPUs (AMD EPYC), summing to 11 min.", "r²SCAN single point (14 atoms, 800 k-points): 31 s on 4 vCPUs (AMD EPYC).", "r²SCAN relaxation in a fixed cell, 9 runs (56 atoms, 3×3×3 k-mesh): from 23 s (4 steps) to 92 s (5 steps) on 16 vCPUs (AMD EPYC), summing to 8.7 min.", "Together these used 5.3 vCPU-hours.", "Its runs, timed or not, include those on the perfect crystal, but not any shared ones behind its elements' energies and its competing phases."]}}